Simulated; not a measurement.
{"formula": "Sr2CoUO6", "space_group": "P2_1/c", "property": "magnetic ground state among collinear orders", "method": {"name": "r²SCAN+U (U = 2.3 eV on Co and 1 eV on uranium)", "program": "dft", "known_error": "On oxides and halides with a U in our tests, it told rightly whether a magnet has a net moment or is an antiferromagnet in 158 of 184, missed measured ordered moments by 0.3 μB on average, and gave an order to 10 of 11 that really have none."}, "notes": ["The moments are spins alone, and a site's is that within a sphere whose radius is about 0.4 of its atom's shortest bond.", "The values with spin–orbit coupling rest on a further run, with no atom moved and the spins started along c. All the others leave it out.", "In our tests on oxides, the gap in r²SCAN with a U missed measured ones by 0.5 eV on average, and was about as often too wide as too narrow.", "With spin–orbit coupling a gap in r²SCAN+U is usually too narrow, so it needn't be nearer the real one than the gap without."], "caution": "Some of these results are doubtful; see the notes after them.", "structure": {"cell": {"a": 5.793, "b": 5.839, "c": 10.008, "beta": 125.15}, "sites": [["Sr", "4e", 0.2402, 0.0365, 0.7486], ["Co", "2a", 0, 0, 0], ["U", "2d", 0.5, 0, 0.5], ["O", "4e", 0.1773, 0.2111, 0.4618], ["O", "4e", 0.2476, 0.7164, 0.4578], ["O", "4e", 0.3285, 0.0203, 0.252]], "relaxed_in": "r²SCAN+U (U = 2.3 eV on Co and 1 eV on uranium)", "starting_structure": "a calculated one from the Materials Project"}, "values": {"magnetic_order": "antiferromagnetic", "kind_of_order_is_decided_in_this_method": true, "net_moment_μB_per_formula_unit": 0.0, "site_moments_μB": {"Co": [2.61, -2.61], "U": [0.03, -0.03]}, "with_spin_orbit": {"sizes_of_spin_moments_μB": {"Co": 2.61}}, "without_it_on_the_same_k_points": {"sizes_of_spin_moments_μB": {"Co": 2.61}}, "list_of_orders": [{"order": "spins opposed in 2/3 of the Co–Co pairs at 5.79 Å, half at 5.81 Å and all at 5.84 Å", "energy_meV_per_magnetic_atom": -0.8}, {"order": "the ground state's order (spins opposed in 2/3 of the Co–Co pairs at 5.79 Å, all at 5.81 Å and none at 5.84 Å)", "energy_meV_per_magnetic_atom": -0.6}, {"order": "parallel spins", "energy_meV_per_magnetic_atom": 0}, {"order": "spins opposed in 1/3 of the Co–Co pairs at 5.79 Å, half at 5.81 Å and none at 5.84 Å", "energy_meV_per_magnetic_atom": 1.5}, {"order": "spins opposed in all of the Co–Co pairs at 5.79 Å, none at 5.81 Å and none at 5.84 Å", "energy_meV_per_magnetic_atom": 5.2}]}, "ground_state": {"method": "r²SCAN+U", "program": "dft", "energy_above_hull_meV_per_atom": 12}, "notes_on_the_results": {"notes": ["By their coarse meshes of k-points, the list's energies can be several meV off.", "Spins are opposed in 2/3 of the Co–Co pairs at 5.79 Å and in all at 5.81 Å. The spins form alternating (001) layers, 4.1 Å apart.", "This is the lowest state found from ten collinear starts. The list's distances and energies, per Co, are from rougher runs with fewer k-points, on the structure relaxed from parallel spins. With the full k-points, and relaxed only where that promised a gain, this state lies 0.6 meV per Co below parallel spins. Relaxing this order promised next to no gain, so its structure is the one to which the parallel start relaxed. The order that is lowest in the list has no final run to set against this one, so the pattern of the opposed spins is in doubt. The list leaves out further states, from +1.9 up.", "The electrons with a U may settle in several states, and this is the lowest that a search found in this cell."]}}